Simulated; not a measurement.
{"formula": "Te2O5", "space_group": "P2_1", "property": "pair of antisites", "of": {"defect": "O and Te on each other's sites", "ends_as": "another defect, in which an exchanged atom lies far from the site that it was given", "charge": 0}, "method": {"name": "r²SCAN supercell, relaxed in a fixed cell", "program": "dft", "known_error": "It wasn't checked against measurement; in seven tests a larger cell changed it by up to 0.34 eV, and may change it by more where the two atoms aren't neighbours or leave their sites."}, "notes": ["Two nearby atoms of unlike elements, from among O and Te, were exchanged in a supercell of 84 atoms that repeats every 10.7 Å, and all atoms were relaxed in the fixed cell.", "Only the neutral defect was calculated, though in a crystal with a gap a charged one may cost less.", "An element's sites are numbered in the order in which the structure lists them.", "The values leave out spin–orbit coupling.", "The remaining notes are on the crystal's structure and ground state.", "The gap in r²SCAN is typically 20 to 30% too narrow, by our tests."], "caution": "Some of these results are doubtful; see the notes after them.", "structure": {"cell": {"a": 5.411, "b": 4.73, "c": 8.028, "beta": 103.82}, "sites": [["Te", "2a", 0.1379, 0, 0.3785], ["Te", "2a", 0.2562, 0.3864, 0.0106], ["O", "2a", 0.0335, 0.6474, 0.0966], ["O", "2a", 0.1222, 0.347, 0.4884], ["O", "2a", 0.1676, 0.5795, 0.7931], ["O", "2a", 0.333, 0.2075, 0.2237], ["O", "2a", 0.4694, 0.1466, 0.9084]], "relaxed_in": "r²SCAN", "starting_structure": "a measured one from the Crystallography Open Database"}, "values": {"energy_to_exchange_two_nearby_atoms_eV": 6.73}, "ground_state": {"method": "r²SCAN", "program": "dft", "energy_above_hull_meV_per_atom": 0, "magnetic_order": "none"}, "notes_on_the_results": {"notes": ["The cheapest pair that stays exchanged is O3–Te1 (4.29 Å), whose exchange takes 6.73 eV.", "The exchanged Te ends 1.1 Å from the site that it was given, so the energy is that of what the swap turns into, and not of a plain pair of antisites. The distances that shorten by 0.4 Å or more, to under 3.6 Å, are 3 O–Te from 2.75 to 1.89 Å, 1 O–Te from 2.64 to 1.97 Å, 1 O–Te from 3.22 to 1.98 Å, 1 O–O from 2.06 to 1.40 Å, 1 O–O from 1.92 to 1.42 Å, 1 O–Te from 2.76 to 2.24 Å and 21 more, which may include new bonds. Besides, 4 O and 2 Te move by 0.6 to 1.8 Å.", "The crystal's gap in r²SCAN is 2.42 eV, and the swap leaves 2.0 electrons in it, about 0.4 eV above the valence band, and 2.0 electrons in it, about 0.7 eV above the valence band. Further filled levels lie up to about 0.2 eV above the valence band.", "A learned potential (PET-OMat) gave DFT its first guesses, and found no other low minimum by pushing the atoms around this pair, leaving aside any in which it goes back. Also relaxed: O5–Te2 (1.92 Å), 1.00 eV higher; O4–Te2 (3.63 Å), 1.37 eV higher; O2–Te2 (4.08 Å), 2.63 eV higher. O3–Te2 (1.93 Å) and O5–Te1 (3.91 Å) don't count, since on relaxing one of the two atoms goes back to its own site. O1–Te1 (2.76 Å), O1–Te2 (1.96 Å), O2–Te1 (1.87 Å), O2–Te1 (2.09 Å), O2–Te2 (4.07 Å), O3–Te1 (1.92 Å), O4–Te1 (2.06 Å), O4–Te2 (1.86 Å), O5–Te1 (3.87 Å), O5–Te1 (4.26 Å), O5–Te2 (1.93 Å), O3–Te1 (3.85 Å), O4–Te1 (3.99 Å), O4–Te1 (4.35 Å), O5–Te1 (4.64 Å) and O5–Te1 (4.67 Å) don't count, since in that potential one of the two atoms goes back to its own site. Further pairs were relaxed only with that potential, which puts O4–Te2 (3.58 Å), O3–Te2 (3.46 Å), O1–Te2 (3.81 Å) and 8 more higher, though it can misrank them, but can't rule out O1–Te1 (3.77 Å) and O5–Te1 (4.60 Å). The relaxation kept any symmetry that the pair has, which may be all that stops its atoms from going back."]}, "run_times": {"this_property": ["The learned potential PET-OMat, relaxations of a supercell with an antisite pair, 2 runs (84 atoms): 4.2 min (16 defect positions) and 5.5 min (19 defect positions) on 16 vCPUs (AMD EPYC).", "r²SCAN relaxation in a fixed cell, 9 runs (84 atoms, 8 k-points): from 3.8 min (6 steps) to 53 min (45 steps) on 16 vCPUs (AMD EPYC), summing to 2.5 h.", "r²SCAN single point, 14 runs (84 atoms): from 68 s (18 k-points) to 6.0 min (8 k-points, spin-polarised) on 16 vCPUs, summing to 41 min.", "r²SCAN single point, 2 runs (14 atoms): 7 s (48 k-points) and 14 s (108 k-points) on 4 vCPUs (AMD EPYC).", "Together these used 54 vCPU-hours.", "Its runs, timed or not, include those on the perfect crystal."]}}